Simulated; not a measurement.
{"material": "amorphous Sn₅₆Ga₂₃In₂₁ oxide", "nominal_atomic_percent": {"Ga": 8.27, "In": 7.55, "O": 64.03, "Sn": 20.14}, "how_its_cells_were_made": "The learned potential PET-MAD-S 1.6 cooled 6 melts of about 100 atoms (starting temperature 3400 to 4000 K) at 75 to 87 K/ps, with its pressure corrected to DFT's, to 45% of their starting temperature, and then to 300 K in a few ps. VASP, in r²SCAN+rVV10 without spin, then relaxed each glass's atoms and volume at 0 K. Springs kept the hot anions from pairing. So fast a quench leaves more disorder than a real glass has, and the composition may really crystallise or unmix.", "cell": "Number 2 of 6. One cell's values scatter about the glass's.", "atoms_in_the_cell": {"Ga": 9, "In": 7, "O": 64, "Sn": 20}, "structure": {"method": "A learned potential's quench, last relaxed in r²SCAN+rVV10 by our DFT code.", "cubic_cell_side_angstrom": 10.834, "positions_angstrom": {"Ga": [[7.72, 2.87, 2.32], [1.35, 4.4, 9.66], [4.61, 4.85, 10.67], [10.7, 7.3, 2.16], [4.39, 2.12, 2.01], [5.24, 9.11, 6.45], [1.84, 1.03, 1.19], [4.42, 9.32, 9.6], [6.51, 7.8, 4.22]], "In": [[6.67, 2.75, 10.19], [2.07, 4.35, 1.84], [3.97, 1.63, 5.42], [0.93, 2.6, 4.16], [8.04, 6.55, 6.51], [10.19, 9.88, 0.66], [10.0, 2.45, 10.3]], "O": [[5.7, 0.96, 9.21], [5.58, 6.69, 3.02], [8.5, 3.3, 0.6], [2.65, 5.24, 10.74], [5.71, 9.58, 0.17], [3.49, 8.76, 7.07], [2.09, 8.39, 4.0], [9.5, 5.02, 6.03], [2.22, 6.09, 6.15], [1.82, 10.29, 2.12], [0.59, 3.71, 0.34], [9.37, 7.85, 7.47], [2.16, 2.9, 5.75], [6.22, 1.93, 1.22], [9.47, 9.01, 9.72], [0.55, 7.86, 0.25], [1.59, 6.5, 2.09], [10.66, 0.89, 3.68], [8.73, 10.4, 5.47], [4.77, 0.27, 2.54], [5.45, 0.11, 6.25], [2.67, 0.15, 4.56], [9.07, 3.23, 3.66], [3.41, 1.58, 0.38], [7.68, 2.24, 6.06], [3.16, 7.96, 9.61], [4.26, 5.81, 8.24], [0.26, 0.37, 8.04], [8.02, 10.49, 8.12], [5.55, 5.2, 5.37], [6.68, 8.04, 6.09], [0.24, 0.85, 0.25], [8.09, 2.33, 8.7], [8.01, 6.59, 4.4], [5.09, 2.58, 7.03], [0.58, 9.77, 5.94], [7.44, 7.52, 0.21], [5.84, 8.93, 8.5], [2.2, 2.33, 2.49], [8.12, 10.63, 0.42], [7.28, 4.85, 7.58], [4.76, 3.44, 9.45], [10.29, 2.3, 6.02], [6.53, 4.83, 10.45], [3.81, 8.53, 1.66], [7.75, 1.12, 3.07], [4.89, 8.84, 4.58], [6.85, 8.98, 2.66], [3.08, 10.54, 9.36], [4.84, 2.69, 3.79], [3.18, 5.13, 3.57], [10.24, 9.07, 2.55], [6.99, 4.52, 2.52], [2.16, 2.91, 8.84], [10.69, 6.92, 4.08], [10.54, 3.35, 8.43], [2.84, 1.0, 7.27], [1.1, 5.93, 8.71], [0.59, 4.55, 3.62], [4.62, 6.59, 0.36], [4.35, 3.99, 1.54], [1.06, 8.39, 8.15], [9.37, 5.77, 9.73], [9.42, 5.95, 1.93]], "Sn": [[6.64, 10.81, 1.83], [9.69, 9.84, 7.1], [8.87, 3.53, 7.19], [5.77, 7.8, 1.37], [1.06, 2.2, 7.3], [1.98, 10.04, 7.56], [2.63, 7.27, 0.55], [1.8, 6.36, 4.29], [0.75, 9.94, 3.93], [8.15, 5.54, 0.44], [9.44, 5.25, 3.94], [3.76, 1.67, 9.19], [2.67, 6.97, 7.82], [5.3, 4.54, 7.18], [5.16, 4.73, 3.45], [3.59, 9.65, 3.32], [6.7, 1.1, 7.44], [8.93, 1.36, 4.68], [10.49, 7.32, 9.19], [7.44, 9.32, 9.75]]}}, "density": {"method": "The volume that VASP's r²SCAN+rVV10 gave after the learned potential's quench.", "known_error": "It was 4% from the measured density (root mean square) in 45 oxide glasses and dense films.", "g_per_cm3": 6.31}, "thermal_conductivity": {"method": "Calculated by the harmonic theory of Allen and Feldman, in r²SCAN+rVV10 without spin, by our plane-wave PAW DFT code. That relaxed the cell's atoms again at its volume, to 0.003 eV/Å, and found its force constants by perturbation theory, at 500 eV and Γ. They were interpolated to 4×4×4 wavevectors, with the long-ranged forces of the Born charges. A mode's diffusivity sums its couplings to the others by the heat flux, and we gave that sum's delta function a Gaussian's standard deviation of 1.1 meV, which is four spacings of the lower half of the modes. The modes have Bose–Einstein statistics, and the structure is frozen at every temperature. Anharmonicity, the long free paths of sound waves, any electrons' heat and a film's interfaces are left out.", "known_error": "It usually reads low, and it failed its check on films. For about 55 bulk oxide glasses at room temperature, it gave a median 0.8 of the measured value, and 0.65 to 1.1 for eight in ten. About a quarter of those were measured as diffusivities, which we multiplied by our own heat capacities. For 19 oxide and nitride films the median was 0.8 too, but that range was 0.5 to 1.6, and it predicted the changes between one laboratory's films no better than assuming none. In–Zn and In–Ga–Zn oxides read 0.45 to 0.75, and no oxide of Hf or Zr could be checked. Other temperatures are nearly unchecked, and the cold values can be much lower still, as Si₃N₄'s was at 100 K.", "at_300_k_w_per_m_k": 0.806, "along_x_y_and_z_at_300_k_w_per_m_k": [0.829, 0.81, 0.779], "by_temperature_w_per_m_k": {"100 K": 0.431, "150 K": 0.579, "200 K": 0.682, "250 K": 0.754, "300 K": 0.806, "400 K": 0.87, "500 K": 0.905, "600 K": 0.926}}, "dielectric_response": {"method": "Perturbation theory in r²SCAN+rVV10 by our DFT code, on a shifted 2×2×2 mesh, with the ions' part from the harmonic modes at Γ. One soft mode can dominate that part in a cell.", "known_error": "These weren't themselves checked against measurements. In 356 oxide cells both constants were a median 2% above those of a method in VASP, whose static constant erred by about 25% against measured oxides. That one was 1.6 to 1.8 times too high for five of nine films with much La or Zr, and only 0.4 to 0.6 of the four highest measured constants, those of Nb₂O₅, SrTa₂O₆, LaLuO₃ and a bismuth borate.", "electronic_dielectric_constant": 4.09, "static_dielectric_constant": 13.3, "mean_born_charges_e": {"Ga": 3.09, "In": 3.29, "O": -2.07, "Sn": 4.09}}, "run_times": ["r²SCAN+rVV10 relaxation, perturbation theory with a field and Allen–Feldman sums in our DFT code (100 atoms): 710 s on 16 vCPUs (AMD EPYC)."]}